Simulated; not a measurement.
{"step": "H2O* → OH* + H*", "face": "RuAl(110)", "about": "Part of a network of reactions for the thermal atomic layer deposition of RuAl on itself. The slab was cut from the crystal at rev-vdW-DF2's lattice (a = 2.993 Å), and is 6.3 Å thick, with its lowest 50% of atoms held and Al and Ru outermost. In rev-vdW-DF2 its surface energy is 42% above that of the lowest face that was tried, (100), at chemical potentials midway between those of the film's equilibria with its two neighbouring solids. In rev-vdW-DF2's tests of this slab with Cl, CO and an adatom, a finer k-mesh than the energies' moved an energy of adsorption by up to 0.007 eV (0.4%), a wider cell (where the site was the same) by 0.01 eV (0.6%), and more held layers by 0.05 eV (2.7%), where the percentages are of those energies' mean size. The clean slab has no moment in rev-vdW-DF2, but r²SCAN+rVV10 has a magnetic state that is 1 meV an atom lower, which isn't used.", "method": "Plane-wave PAW DFT in our DFT code. rev-vdW-DF2 made the structures and vibrations, from starts that learned potentials proposed, and r²SCAN+rVV10, optB88-vdW and RPBE are single points on those structures. optB88-vdW is close kin to rev-vdW-DF2, so their agreement shows little, and RPBE has no dispersion, so it binds large fragments too weakly. A star marks what is adsorbed. Each fragment is alone in its cell on a clean face, where a film that grows is crowded and rough. Energies are electronic, with no zero-point energy unless they say so. The slab is Al32Ru32, with its lowest 32 atoms held, in a cell of 1.01 nm² by 22.5 Å, with a dipole correction. Its k-mesh is 2×2 shifted for structures and 3×3 for energies, which are extrapolated from a Gaussian smearing of 0.2 eV. Each energy had a search for lower electronic states. rev-vdW-DF2's also tested for a magnet, and the other methods have spin only where it found one. Wavenumbers are with the slab held still, so by the reduced mass the stretch of a bond to one of its atoms is too low, by up to about half where that atom is much the lighter. Reactants and products are each at their lowest found, and apart, from runs that aren't among those timed here. Free molecules and solids were relaxed in rev-vdW-DF2 too, in cells and meshes of their own, and each method has one cutoff for them and the slab. Atoms count as bonded within 1.22 times the sum of their covalent radii plus 0.1 Å, and hollows of different stacking aren't told apart.", "search": "The learned potential PET-MAD began 18 scans and 40 guesses with the bonds half made, and refined the lowest, which it also tried at 24 other places. Another learned potential climbed from 32 copies of the lowest tops. DFT tried 2 of the lowest paths, and a lower one may exist. Moves between sites and conformers are taken to be faster than the step. One calculator jumped between all these structures, which is the likely cause of any warning on its trajectory's energy.", "known_errors": ["Against 15 barriers of small molecules on Ru, Rh, Ir and NiAl, derived from measurements (three are those of functionals that match molecular beams, one of them RPBE), the mean absolute error was 0.41 eV (46% of the mean size) in rev-vdW-DF2, 0.50 (55%) in r²SCAN+rVV10, 0.35 (39%) in optB88-vdW and 0.16 (18%) in RPBE. On average rev-vdW-DF2 put the 7 from the gas 0.56 eV (77%) too low, the 5 splittings on the surface 0.29 eV (31%) too low and the 3 recombinations 0.28 eV (22%) too high. In rev-vdW-DF2, 29 differences between them of over 0.2 eV (0.87 on average) were 58% off, and 86% had the right sign. So rev-vdW-DF2 missed our pass mark (0.2 eV and 25%, with differences under 50% off and 85% right in sign). RPBE met it. Trends between faces are barely tested. No measured case had a halogen, a precursor or a large ligand, or was on Mo or a silicide.", "A random 162 steps were searched again on PET-MAD alone, about three times as hard and from another seed. In rev-vdW-DF2 its top was over 0.1 eV lower (about 14% of a typical barrier) in 24, and that much higher in 11. Only 10 of the lower ones were converged saddles that lead to the products, and those were at most 0.5 eV lower.", "As a test of the program alone, VASP made r²SCAN+rVV10 single points on the same structures for 1099 steps of smaller fragments without spin. Its barriers differed from our DFT code's by a mean 0.004 eV (0.6% of their mean size), and by at most 0.03."], "outcome": "The top is a saddle that was converged on DFT's forces, with a negative curvature along its mode. DFT relaxations from its two sides gave the structures before and after it. Those could stop at 0.05 eV/Å, so either may be a shelf and no true minimum.", "top_above_the_reactants_eV": {"rev-vdW-DF2": 0.54, "r²SCAN+rVV10": 0.61, "optB88-vdW": 0.55, "RPBE": 0.69, "range": "0.15 eV, 25% of their mean size (0.07 eV without RPBE)"}, "top_above_the_free_molecule_eV": {"rev-vdW-DF2": 0.0, "r²SCAN+rVV10": -0.05, "optB88-vdW": 0.02, "RPBE": 0.51, "range": "0.56 eV, 386% of their mean size (0.07 eV without RPBE)", "signs": "differ, but only by RPBE's"}, "reaction_energy_eV": {"rev-vdW-DF2": -0.92, "r²SCAN+rVV10": -1.0, "optB88-vdW": -0.93, "RPBE": -0.63, "range": "0.37 eV, 43% of their mean size (0.08 eV without RPBE)", "signs": "agree"}, "rates": {"about": "By transition-state theory, at kT/h over the highest in free energy of the top and the two sides, with no tunnelling, diffusion or count of equivalent paths. Where two fragments meet, a constant is per site, and is to be multiplied by both coverages. The adsorbate's atoms vibrate harmonically on a rigid slab, with imaginary modes and those under 50 cm⁻¹ raised to that, which understates the entropy of what is loosely bound.", "°C": [200, 300, 400], "forward": {"rev-vdW-DF2_zero_point_change_to_the_top_eV": -0.19, "rev-vdW-DF2_prefactor_over_the_top_at_300_°C_per_s": "7.2e+11", "log10_rate_constant_per_s": {"rev-vdW-DF2": [8.2, 8.8, 9.3], "r²SCAN+rVV10": [7.4, 8.2, 8.8], "optB88-vdW": [8.0, 8.7, 9.2], "RPBE": [6.6, 7.5, 8.2], "range": [1.6, 1.3, 1.1], "range_without_RPBE": [0.8, 0.6, 0.5]}}, "backward": {"rev-vdW-DF2_zero_point_change_to_the_top_eV": -0.07, "rev-vdW-DF2_prefactor_over_the_top_at_300_°C_per_s": "1.3e+13", "log10_rate_constant_per_s": {"rev-vdW-DF2": [-1.8, 0.9, 2.7], "r²SCAN+rVV10": [-3.4, -0.5, 1.6], "optB88-vdW": [-2.1, 0.6, 2.5], "RPBE": [-0.3, 2.1, 3.8], "range": [3.1, 2.6, 2.2], "range_without_RPBE": [1.6, 1.4, 1.1]}}, "from_the_gas": {"about": "Of an ideal gas that is trapped at every collision, and then either leaves or takes this step, on 15 sites a nm².", "collisions_per_site_and_s_at_10_Pa": [19000.0, 17000.0, 16000.0], "log10_chance_per_collision": {"rev-vdW-DF2": [-1.6, -1.7, -1.8], "r²SCAN+rVV10": [-1.1, -1.3, -1.4], "optB88-vdW": [-1.7, -1.9, -1.9], "RPBE": [-7.0, -6.2, -5.6], "range": [5.9, 4.9, 4.2], "range_without_RPBE": [0.6, 0.6, 0.5]}}}, "in_rev-vdW-DF2": {"apart": {"H2O*": "O to 1 Ru", "H*": "H to 2 Ru", "OH*": "O to 2 Al"}, "along_the_path": {"before": {"eV_against_the_top_on_the_structures_mesh": -0.35, "parting_O1–H2_Å": 0.98, "bonded": "O to 1 Al"}, "top": {"eV_against_the_top_on_the_structures_mesh": 0.0, "parting_O1–H2_Å": 1.28, "bonded": "O to 1 Al"}, "after": {"eV_against_the_top_on_the_structures_mesh": -1.31, "parting_O1–H2_Å": 2.85, "bonded": "O to 1 Al and 1 Ru; H to 2 Ru"}}, "at_the_top": {"bonds_to_the_slab_Å": {"O1–Al(s)": [1.92]}, "own_bonds_Å": {"O1–H3": 0.98}, "bader_charge_e": -0.47, "bader_charges_e": {"O1": -1.22, "H2": 0.19, "H3": 0.55}, "work_function_eV": {"clean": 4.91, "with_it": 4.73}, "largest_move_of_a_slab_atom_Å": 0.16, "wavenumbers_cm-1": "1135i 110 173 378 438 544 847 1076 3547", "structure_Å": "O1 0.00 0.00 1.91; H2 -0.92 0.63 1.28; H3 -0.41 -0.71 2.46; Al(s) 0.55 -0.39 0.11"}}, "notes": ["No barrier was sought between the gas and its adsorbed state."], "run_times": ["a search for a fragment's poses with the learned potential PET-MAD (67 atoms): 88 s on 16 vCPUs (AMD EPYC).", "a search for a step's saddles with the learned potential PET-MAD (67 atoms): 525 s on 16 vCPUs (Intel Xeon).", "rev-vdW-DF2 search for a saddle and its ends in our DFT code, with the learned potential PET-MAD choosing the steps (67 atoms): 637 s on 16 vCPUs (Intel Xeon).", "rev-vdW-DF2 relaxation of a slab in our DFT code (64 atoms): 22 s on 16 vCPUs (AMD EPYC).", "rev-vdW-DF2 single point on a slab in our DFT code, with a search for lower electronic states, 3 runs (64 to 67 atoms): 40 to 566 s each on 16 vCPUs (AMD EPYC, Intel Xeon).", "r²SCAN+rVV10 single point on a slab in our DFT code, with a search for lower electronic states, 2 runs (64 to 67 atoms): 60 to 268 s each on 16 vCPUs (AMD EPYC, Intel Xeon).", "optB88-vdW single point on a slab in our DFT code, with a search for lower electronic states, 2 runs (64 to 67 atoms): 36 to 61 s each on 16 vCPUs (AMD EPYC, Intel Xeon).", "RPBE single point on a slab in our DFT code, with a search for lower electronic states, 2 runs (64 to 67 atoms): 22 to 50 s each on 16 vCPUs (Intel Xeon).", "searches for saddles and their ends with a learned potential, and not DFT (67 atoms): 18 s on one shared H100.", "rev-vdW-DF2 force constants of an adsorbate by finite differences in our DFT code (67 atoms): 122 s on 16 vCPUs (AMD EPYC)."]}